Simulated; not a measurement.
{"material": "amorphous SiO₂/largely crystalline HfO₂ with an oxide layer of 50% Sc and 50% Y", "family": "dipole layers between amorphous silica and largely crystalline hafnia", "design": {"dopant": "Y", "codopant": "Sc", "share": 50}, "added_cations_1e14_per_cm2": {"Sc": 3.63, "Y": 3.63}, "method": "Learned potentials made this structure. NEP89 quenched the two films, and PET-MAD relaxed them, and then, with every mass set to 25 u, melted the middle of the stack at 5000 K, held it at 3200 K for 4.5 ps, cooled it to 1400 K in 9 ps and then to 100 K, and relaxed it. r²SCAN at 500 eV (PAW, Γ point, dipole correction) then relaxed it for up to 12 steps, towards 0.12 eV/Å. Atoms tagged 0 stayed where the potentials put them, and those tagged 2 moved as one body. The undoped stacks' and crystalline oxides' values were calculated beforehand in the DFT code, with the same PAW files. A threshold shift is the vacuum step of a blank, which is the same stack with a layer of HfO₂, less this stack's.", "check_against_measurements": "This method missed its check: for six elements, differences between mean shifts were 0.32 V off, where 0.25 was allowed and predicting no change gives 0.44. That supports a large change's direction, and not its size. The other quantities are unchecked. Measured with Sc alone, in other stacks: −0.05 V for a whole film of its oxide, with fixed charge taken out (Adachi et al., ECS Transactions 11(4), 157, 2007). Measured with Y alone, in other stacks: −0.14 V for 0.1 nm of its oxide, and −0.22 V for 0.7 nm (Zheng et al., IEEE Transactions on Electron Devices, 2022).", "limits": "There is no silicon channel, gate metal or fixed charge, and the layer was put at the interface by hand. The potentials have no explicit long-range electrostatics. PET-MAD's energies favour large dipoles more than r²SCAN's do, so it probably exaggerates differences between layers. The slab's free faces can set its gap. The melt's height is fixed by an assumed volume for each oxide, which the added thickness mostly repeats.", "note": "This is one small glass. Its step scatters from glass to glass by 0.6 to 1.2 V, depending on the layer, so only the mean of many is a prediction. A state's shares are as the DFT code divides it among the atoms, and another division would give other shares.", "zero_of_the_shifts": "The blank only adds HfO₂ to HfO₂, which should shift nothing, yet its vacuum step lies 0.26 ± 0.05 V from that of the stack with no layer, for an unknown cause. So the zero of these shifts is unsure by about that much, and those from the blank were mostly more negative than the measured ones.", "threshold_shift_of_all_cells_V": {"mean": -0.287, "standard_error": 0.081, "cells": 128, "mean_from_the_stack_with_no_layer": -0.023}, "r2SCAN": {"vacuum_step_hafnia_less_silica_eV": 0.092, "slab_gap_eV": 3.825, "highest_filled_state_shares": {"O": 0.95, "Si": 0.0, "Hf": 0.05, "Sc": 0.0, "Y": 0.0}, "lowest_empty_state_shares": {"O": 0.35, "Si": 0.06, "Hf": 0.0, "Sc": 0.58, "Y": 0.01}, "threshold_shift_V": -0.639, "largest_force_left_eV_per_angstrom": 0.043, "dopants": {"Sc": {"effective_coordination_number": 4.2, "oxygen_bond_angstrom": 2.038, "share_of_its_oxygens_on_Si": 0.39, "share_of_its_oxygens_on_Hf": 0.61}, "Y": {"effective_coordination_number": 5.02, "oxygen_bond_angstrom": 2.26, "share_of_its_oxygens_on_Si": 0.5, "share_of_its_oxygens_on_Hf": 0.61}}, "Si_O_Si_bridges": 41, "oxygens_on_one_Si": 14, "O_O_bonds": 0}, "structure_from_the_learned_potentials": {"cell_angstrom": [10.5, 10.5, 29.0], "elements": "O O Si Si O O O O O Si O O O Si Si Si O O Si O Si O O Si O Si O Si O O O O O O O Si Si O Si O Si Si Si O O O Si Si O Si O O O O Si O O Si O O O O O O Si O O O O O Si O Hf O O O O Hf Hf Hf O O O O O Hf O Hf O Hf O O O O Hf Hf O O Hf O O O Hf Hf Hf O O O O Hf O O Hf O O Hf Hf O O O O O O O O Hf O Hf O O O O Hf O O O Hf Hf O Hf O O Hf O O Sc O O O Sc Y O O O O Sc Y O Sc Y O O Y O", "tags": "01011100010100111110101100111011011000000010000101000001101110110101001122121222111121212111222212121112122211222112112212211112111212212221121211111111111111111111", "positions_angstrom": [[4.548, 9.423, 6.242], [9.879, 3.526, 9.26], [1.286, 8.733, 8.852], [0.549, 2.459, 9.77], [4.745, 9.741, 12.749], [3.822, 1.492, 10.888], [8.358, 1.677, 8.413], [8.595, 7.397, 7.706], [8.01, 4.345, 7.518], [4.761, 7.086, 10.017], [7.079, 8.586, 5.753], [1.606, 5.839, 11.863], [4.397, 6.359, 8.63], [4.321, 5.8, 7.133], [8.425, 5.852, 14.161], [3.526, 10.407, 13.627], [8.974, 8.642, 10.049], [7.403, 3.959, 10.926], [8.522, 5.156, 11.267], [0.946, 1.65, 8.395], [9.358, 7.36, 9.15], [2.76, 8.645, 8.164], [5.928, 1.24, 9.653], [5.744, 4.406, 11.095], [8.089, 6.135, 5.527], [7.242, 4.876, 6.173], [7.334, 8.739, 12.197], [4.524, 2.171, 9.651], [3.215, 9.474, 14.853], [6.336, 0.711, 5.271], [5.51, 8.502, 9.943], [3.352, 7.302, 10.764], [6.229, 2.314, 7.31], [3.835, 6.861, 13.306], [5.065, 3.862, 12.418], [0.662, 1.818, 6.784], [0.393, 9.435, 6.177], [3.767, 2.085, 8.245], [6.037, 2.273, 5.713], [2.039, 2.406, 6.208], [8.977, 3.139, 7.982], [6.831, 1.205, 8.311], [1.162, 9.622, 11.896], [0.237, 0.528, 5.878], [6.647, 10.227, 7.69], [4.456, 2.57, 5.572], [3.451, 2.866, 6.827], [8.625, 9.395, 11.447], [1.895, 8.942, 5.735], [0.98, 4.383, 11.866], [9.952, 2.892, 6.699], [6.951, 3.549, 5.201], [3.434, 4.455, 7.109], [9.718, 8.455, 5.584], [8.378, 7.651, 6.119], [5.025, 3.698, 9.814], [1.599, 3.477, 10.593], [3.227, 8.516, 6.59], [10.426, 1.559, 10.926], [9.84, 4.314, 11.754], [10.038, 9.664, 12.243], [3.613, 6.975, 6.263], [1.704, 8.269, 12.566], [5.7, 6.01, 10.86], [6.135, 9.835, 6.192], [8.835, 6.078, 10.008], [0.512, 7.299, 9.028], [7.892, 5.795, 12.59], [0.296, 9.447, 7.79], [5.799, 5.492, 6.567], [2.684, 7.03, 12.22], [1.371, 9.544, 10.269], [1.482, 0.109, 22.269], [5.317, 8.863, 21.79], [1.04, 3.563, 20.047], [0.114, 0.112, 23.742], [9.831, 10.452, 18.49], [9.319, 1.858, 23.37], [1.481, 7.109, 22.268], [9.319, 8.857, 23.372], [8.912, 5.055, 19.116], [9.19, 4.546, 14.724], [10.478, 2.462, 15.668], [6.773, 8.977, 18.019], [5.362, 7.112, 23.748], [5.653, 8.828, 19.699], [8.174, 0.108, 23.798], [5.145, 5.605, 19.648], [2.594, 1.859, 21.986], [0.239, 5.408, 19.528], [4.122, 10.238, 19.622], [4.105, 7.54, 19.451], [0.114, 7.111, 23.743], [8.174, 3.609, 23.796], [4.066, 8.857, 23.373], [6.73, 7.109, 22.274], [6.27, 5.613, 17.963], [0.066, 5.364, 21.785], [8.553, 2.577, 15.22], [7.842, 1.859, 21.986], [7.243, 8.76, 15.206], [6.193, 1.437, 17.899], [2.359, 3.536, 18.139], [1.481, 3.609, 22.269], [2.412, 8.836, 19.518], [8.173, 7.108, 23.799], [5.362, 0.11, 23.747], [7.843, 5.36, 21.985], [0.338, 9.625, 15.55], [5.15, 1.566, 19.623], [7.844, 8.858, 21.986], [5.362, 3.61, 23.748], [4.066, 5.358, 23.374], [3.91, 2.231, 18.253], [8.673, 2.152, 18.966], [4.067, 1.857, 23.375], [7.877, 0.317, 18.164], [6.546, 7.102, 20.231], [0.067, 8.863, 21.786], [5.316, 5.363, 21.791], [1.3, 7.156, 20.079], [0.114, 3.61, 23.741], [2.921, 3.61, 23.796], [4.894, 7.489, 16.009], [1.464, 3.695, 13.236], [0.062, 1.531, 19.626], [6.151, 3.606, 19.932], [6.731, 0.108, 22.275], [6.709, 0.153, 20.117], [0.913, 4.927, 17.694], [8.533, 0.741, 16.292], [2.922, 0.108, 23.797], [2.919, 7.894, 15.957], [0.066, 1.864, 21.784], [2.595, 8.859, 21.982], [1.413, 0.05, 20.192], [9.318, 5.358, 23.371], [6.73, 3.609, 22.274], [5.315, 1.864, 21.79], [9.238, 8.514, 15.349], [1.181, 1.841, 18.044], [2.921, 7.108, 23.796], [6.819, 7.249, 16.789], [2.594, 5.359, 21.984], [7.016, 3.294, 16.317], [8.627, 2.1, 11.558], [8.192, 2.054, 13.385], [2.252, 8.742, 17.62], [3.454, 4.786, 19.206], [0.146, 0.689, 16.644], [0.992, 4.564, 15.4], [7.036, 6.159, 14.937], [8.825, 7.401, 16.873], [1.741, 6.529, 15.352], [2.164, 0.24, 12.666], [5.901, 9.965, 11.128], [5.787, 7.802, 13.82], [2.986, 3.632, 16.203], [7.558, 3.846, 18.407], [3.296, 2.651, 12.611], [7.878, 0.31, 11.03], [4.018, 1.371, 14.22], [4.887, 2.447, 16.28], [9.507, 7.047, 14.084]]}, "structure_after_r2SCAN": {"cell_angstrom": [10.5, 10.5, 29.0], "elements": "O O Si Si O O O O O Si O O O Si Si Si O O Si O Si O O Si O Si O Si O O O O O O O Si Si O Si O Si Si Si O O O Si Si O Si O O O O Si O O Si O O O O O O Si O O O O O Si O Hf O O O O Hf Hf Hf O O O O O Hf O Hf O Hf O O O O Hf Hf O O Hf O O O Hf Hf Hf O O O O Hf O O Hf O O Hf Hf O O O O O O O O Hf O Hf O O O O Hf O O O Hf Hf O Hf O O Hf O O Sc O O O Sc Y O O O O Sc Y O Sc Y O O Y O", "tags": "01011100010100111110101100111011011000000010000101000001101110110101001122121222111121212111222212121112122211222112112212211112111212212221121211111111111111111111", "positions_angstrom": [[4.548, 9.423, 6.242], [9.88, 3.516, 9.25], [1.286, 8.733, 8.852], [0.516, 2.415, 9.772], [4.629, 9.576, 12.748], [3.826, 1.456, 10.906], [8.358, 1.677, 8.413], [8.595, 7.397, 7.706], [8.01, 4.345, 7.518], [4.663, 7.06, 10.049], [7.079, 8.586, 5.753], [1.457, 5.744, 11.845], [4.397, 6.359, 8.63], [4.321, 5.8, 7.133], [8.268, 5.596, 14.119], [3.423, 10.26, 13.622], [8.938, 8.568, 10.05], [7.333, 3.921, 10.82], [8.482, 5.075, 11.212], [0.946, 1.65, 8.395], [9.36, 7.315, 9.15], [2.76, 8.645, 8.164], [5.916, 1.274, 9.641], [5.697, 4.39, 11.099], [8.089, 6.135, 5.527], [7.242, 4.876, 6.173], [7.254, 8.717, 12.174], [4.5, 2.168, 9.664], [3.031, 9.372, 14.854], [6.336, 0.711, 5.271], [5.378, 8.491, 9.988], [3.226, 7.198, 10.758], [6.229, 2.314, 7.31], [3.598, 6.804, 13.346], [5.06, 3.808, 12.427], [0.662, 1.818, 6.784], [0.393, 9.435, 6.177], [3.767, 2.085, 8.245], [6.037, 2.273, 5.713], [2.039, 2.406, 6.208], [8.977, 3.139, 7.982], [6.831, 1.205, 8.311], [1.06, 9.589, 11.874], [0.237, 0.528, 5.878], [6.647, 10.227, 7.69], [4.456, 2.57, 5.572], [3.451, 2.866, 6.827], [8.541, 9.351, 11.412], [1.895, 8.942, 5.735], [0.899, 4.266, 11.873], [9.952, 2.892, 6.699], [6.951, 3.549, 5.201], [3.434, 4.455, 7.109], [9.718, 8.455, 5.584], [8.378, 7.651, 6.119], [4.936, 3.714, 9.826], [1.568, 3.396, 10.603], [3.227, 8.516, 6.59], [10.349, 1.502, 10.882], [9.76, 4.192, 11.73], [9.942, 9.668, 12.199], [3.613, 6.975, 6.263], [1.515, 8.185, 12.496], [5.601, 6.006, 10.924], [6.135, 9.835, 6.192], [8.844, 6.007, 9.972], [0.512, 7.299, 9.028], [7.796, 5.676, 12.522], [0.296, 9.447, 7.79], [5.799, 5.492, 6.567], [2.506, 6.949, 12.2], [1.344, 9.55, 10.254], [1.229, -0.36, 22.176], [5.064, 8.394, 21.697], [0.803, 3.098, 19.959], [-0.139, -0.356, 23.649], [9.591, 10.024, 18.342], [9.066, 1.39, 23.277], [1.228, 6.64, 22.175], [9.066, 8.388, 23.279], [8.68, 4.613, 19.013], [8.992, 4.246, 14.619], [10.266, 2.135, 15.553], [6.506, 8.576, 17.92], [5.109, 6.643, 23.655], [5.414, 8.38, 19.618], [7.921, -0.36, 23.705], [4.921, 5.157, 19.568], [2.341, 1.39, 21.893], [-0.004, 4.962, 19.469], [3.892, 9.793, 19.536], [3.878, 7.078, 19.369], [-0.138, 6.643, 23.65], [7.921, 3.14, 23.704], [3.814, 8.388, 23.28], [6.478, 6.64, 22.181], [6.0, 5.173, 17.846], [-0.186, 4.896, 21.692], [8.356, 2.25, 15.108], [7.589, 1.39, 21.893], [7.026, 8.466, 15.164], [6.007, 1.102, 17.831], [2.137, 3.103, 18.081], [1.229, 3.14, 22.176], [2.185, 8.366, 19.405], [7.92, 6.639, 23.706], [5.11, -0.358, 23.654], [7.59, 4.891, 21.892], [0.174, 9.271, 15.472], [4.921, 1.113, 19.545], [7.592, 8.389, 21.893], [5.11, 3.142, 23.656], [3.813, 4.889, 23.282], [3.676, 1.781, 18.177], [8.457, 1.7, 18.891], [3.814, 1.389, 23.282], [7.648, -0.094, 18.049], [6.322, 6.652, 20.127], [-0.186, 8.394, 21.693], [5.063, 4.895, 21.698], [1.063, 6.703, 19.977], [-0.139, 3.141, 23.648], [2.668, 3.141, 23.704], [4.699, 7.203, 15.878], [1.392, 3.547, 13.214], [-0.158, 1.074, 19.539], [5.93, 3.164, 19.862], [6.478, -0.361, 22.182], [6.478, -0.291, 20.009], [0.696, 4.504, 17.637], [8.328, 0.367, 16.154], [2.669, -0.36, 23.704], [2.73, 7.617, 15.753], [-0.186, 1.395, 21.691], [2.342, 8.39, 21.889], [1.16, -0.425, 20.084], [9.065, 4.89, 23.278], [6.477, 3.14, 22.181], [5.062, 1.395, 21.698], [9.009, 8.235, 15.394], [0.952, 1.422, 17.953], [2.668, 6.64, 23.703], [6.559, 6.841, 16.736], [2.341, 4.89, 21.891], [6.853, 2.933, 16.231], [8.52, 2.024, 11.459], [7.975, 1.827, 13.24], [2.095, 8.282, 17.504], [3.234, 4.312, 19.174], [-0.059, 0.353, 16.529], [0.798, 4.261, 15.402], [6.847, 5.862, 14.846], [8.566, 7.039, 16.843], [1.566, 6.199, 15.243], [2.088, 0.161, 12.648], [5.814, 9.947, 11.168], [5.678, 7.584, 13.747], [2.783, 3.273, 16.151], [7.334, 3.38, 18.34], [3.286, 2.587, 12.661], [7.805, 0.23, 10.898], [3.976, 1.217, 14.179], [4.708, 2.128, 16.259], [9.338, 6.801, 14.11]]}, "run_times": ["melt and quench of 2 cells with the learned potential PET-MAD, 64 runs (164 atoms): 2,066 to 5,312 s each on 4 vCPUs (AMD EPYC, Intel Xeon).", "r²SCAN relaxation, 128 runs (164 atoms): 88 to 698 s each on 16 vCPUs (AMD EPYC, Intel Xeon).", "HSE06 single point, 4 runs (164 atoms): 453 to 908 s each on 16 vCPUs (AMD EPYC, Intel Xeon)."]}